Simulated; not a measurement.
{"formula": "Sc4MgAl3", "space_group": "P4/mmm", "property": "plasma frequency and Fermi velocity", "method": {"name": "r²SCAN", "program": "The DFT code and BoltzTraP2 26.3.1", "known_error": "In our tests on 28 metals, its plasma frequencies missed the measured ones by 13% in the median and were mostly too high, most of all in the magnets Fe and FeSn, at 1.7 and 2.6 times the measured."}, "notes": ["BoltzTraP2 interpolated the bands from 320 irreducible k-points. The sums over the Fermi surface are at 300 K, without spin–orbit coupling. The plasma frequency is Drude's, unscreened. All electrons are taken to have one mean free path λ, which isn't calculated. Correlations that make electrons heavier are left out."], "structure": {"cell": {"a": 4.82, "c": 6.873}, "sites": [["Sc", "4i", 0, 0.5, 0.2548], ["Mg", "1a", 0, 0, 0], ["Al", "1b", 0, 0, 0.5], ["Al", "1c", 0.5, 0.5, 0], ["Al", "1d", 0.5, 0.5, 0.5]], "relaxed_in": "r²SCAN", "starting_structure": "a calculated one from the Alexandria database"}, "values": {"plasma_frequency_eV": 3.65, "rms_fermi_velocity_1e5_m_per_s": 4.43, "resistivity_times_mean_free_path_1e-16_ohm_m2": 17.3, "lowest_plasma_frequency_eV": 3.64, "highest_plasma_frequency_eV": 3.67, "resistivity_times_mean_free_path_along_best_axis_1e-16_ohm_m2": 17.0, "resistivity_times_mean_free_path_along_worst_axis_1e-16_ohm_m2": 18.1}, "ground_state": {"method": "r²SCAN", "program": "dft", "energy_above_hull_meV_per_atom": 6, "magnetic_order": "none"}, "notes_on_the_results": {"notes": ["The plasma frequency is 3.64 eV in the ab plane and 3.67 along c, with a root mean square of 3.65. On their own k-mesh, these sums have 0.52 states per eV and atom at the Fermi level.", "The resistivity times λ is 17.0 × 10⁻¹⁶ Ω m² in the ab plane and 18.1 along c, with a harmonic mean of 17.3."]}, "run_times": {"this_property": ["r²SCAN single point with band energies, 2 runs (8 atoms, 256 k-points): 16 s (bands at 60 k-points) and 20 s (bands at 135 k-points) on 4 vCPUs (AMD EPYC).", "r²SCAN single point with band energies, 3 runs (8 atoms, 256 k-points, bands at 320 k-points): 9 to 12 s each on 16 vCPUs (AMD EPYC), summing to 31 s.", "BoltzTraP2, band interpolation and Boltzmann transport, 3 runs (8 atoms, 5 bands): from 4 s (60 irreducible k-points) to 9 s (320 irreducible k-points) on 4 vCPUs (AMD EPYC), summing to 17 s.", "Together these used 12 vCPU-minutes."]}}